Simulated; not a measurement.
{"formula": "Eu2BN2Br", "space_group": "R-3m", "property": "band gap", "method": {"name": "HSE06, without phonons or spin–orbit coupling", "program": "our DFT code", "known_error": "In our tests on three rock-salt chalcogenides of divalent europium, HSE06's gap was 1 to 1.5 eV narrower than the measured one, and we have no test on its other compounds."}, "notes": ["The least direct gap is taken within one spin.", "With divalent europium this gap depends on the code: VASP's is usually about 0.3 eV narrower than our DFT code's.", "HSE06's band edges were sought on its k-mesh, at points where the ground state's bands lie at or near their edges, and where its own levels pointed to a narrower gap. So a place that symmetry doesn't fix is usually taken from those bands, and is only rough.", "HSE06 with spin–orbit coupling isn't set up here for magnets.", "Coordinates of k are in the reciprocal axes of the conventional cell.", "The remaining notes are on the crystal's structure and ground state.", "r²SCAN can make the volume of a compound of divalent Eu 5% too small.", "r²SCAN puts europium's filled 4f states too high, so the real gap may be much wider than r²SCAN's.", "r²SCAN can choose the wrong magnetic order, or give one to a crystal that really has none."], "caution": "The crystal's structure or ground state is in some doubt; see the notes after the results.", "structure": {"cell": {"a": 4.025, "c": 26.604}, "sites": [["Eu", "6c", 0, 0, 0.2513], ["B", "3a", 0, 0, 0], ["N", "6c", 0, 0, 0.0505], ["Br", "3b", 0, 0, 0.5]], "relaxed_in": "r²SCAN", "starting_structure": "a calculated one from the Materials Project"}, "values": {"band_gap_eV": 1.68, "gap_type": "indirect", "valence_top_at": "near k = (0.21, 0.21, 0)", "conduction_bottom_at": "Γ", "least_direct_gap_eV": 1.79, "least_direct_gap_at": "Γ", "band_gap_with_spin_orbit_eV": null}, "ground_state": {"method": "r²SCAN", "program": "our DFT code", "energy_above_hull_meV_per_atom": 0, "band_gap_eV": 0.12, "magnetic_order": "ferromagnetic", "kind_of_order_is_decided_in_this_method": false}, "notes_on_the_results": {"notes": ["Both edges belong to the majority spin.", "The remaining notes are on the crystal's structure and ground state.", "The magnetic order is undecided, since the lowest states are too close to rank with confidence.", "The gap depends on the order: in r²SCAN and on the same k-points, another state, with opposed spins and no net moment, has a gap that is 0.10 eV wider."]}, "run_times": {"this_property": ["Our DFT code, HSE06 single point with band energies (6 atoms, 50 k-points, bands at 3 k-points, spin-polarised): 17 s on 16 vCPUs (AMD EPYC)."]}}